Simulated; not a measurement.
{"subject": "Si with Cd on 1.56% of the Si sites (7.7×10²⁰ cm⁻³)", "series": ["Dopants on 1.56% of the Si sites of Si (7.7×10²⁰ cm⁻³)", "Cd in Si"], "host": {"name": "Si", "space_group": "Fd-3m", "conventional_vectors_ang": {"a": [5.444, 0.0, 0.0], "b": [0.0, 5.444, 0.0], "c": [0.0, 0.0, 5.444]}, "about": "Its lattice was relaxed beforehand in our DFT code, with r²SCAN.", "conduction_edge_at": "0.83 of the way from Γ to X", "valence_edge_at": "Γ"}, "cell": {"about": "One neutral dopant in a periodic cell with the undoped lattice, so the dopants form an ordered array, all of them substitutional, with no pairs, clusters or compensating defects. It doesn't show whether so much can be dissolved, or how much of it would be active in a real sample. In particular, one neutral dopant can't form a negative DX centre by taking another's electron.", "formula": "Si63Cd", "nearest_dopants_apart_ang": 10.9, "vectors_ang": [[10.889, 0.0, 0.0], [0.0, 10.889, 0.0], [0.0, 0.0, 10.889]]}, "structure": {"method": "r²SCAN in VASP 6.6.1 (our patched build), on a k-mesh of 3×3×3, through Γ, with our own optimiser. PBEsol first relaxed 6 starts with no symmetry in a cell of 64 atoms: the dopant on its site, with its neighbours moved out or in, with a bond broken in either of two ways, and shaken. r²SCAN then relaxed the lowest few there, each with the symmetry that it nearly had, and the best once more with no symmetry and a bond stretched. A form with less symmetry is taken only if it's lower by about 0.03 eV. In r²SCAN, a dopant whose valence differs from the replaced atom's began with a moment, and unless one is given lost it, or was lower without it. A hybrid's own relaxation, which wasn't run, might trap a carrier that this leaves free.", "site": "Si site, beside 4 Si", "point_group": "-43m", "keeps_the_site's_symmetry": true, "dopant's_move_ang": 0.0, "bonds_ang": ["Si 2.513", "Si 2.513", "Si 2.513", "Si 2.513"], "the_replaced_atom's_bonds_ang": ["Si 2.357", "Si 2.357", "Si 2.357", "Si 2.357"], "atoms_near_the_dopant_ang": ["Cd 0.000 0.000 0.000", "Si -1.451 -1.451 -1.451", "Si -1.451 1.451 1.451", "Si 1.451 -1.451 1.451", "Si 1.451 1.451 -1.451", "Si -0.004 2.739 2.739", "Si 0.004 2.739 -2.739", "Si 0.004 -2.739 2.739", "Si -0.004 -2.739 -2.739", "Si 2.739 -0.004 2.739", "Si 2.739 0.004 -2.739", "Si 2.739 2.739 -0.004", "Si 2.739 -2.739 0.004", "Si -2.739 0.004 2.739", "Si -2.739 -0.004 -2.739", "Si -2.739 2.739 0.004", "Si -2.739 -2.739 -0.004"]}, "lattice_strain": {"method": "r²SCAN in VASP 6.6.1 (our patched build): the doped cell's stress, less the undoped cell's and corrected for the plane waves' cutoff and the forces left on its atoms, over the host's stiffness. This is the strain that would free the cell, to first order, averaged over the dopant's orientations. It includes the free carriers' own effect. The bands below are at the undoped lattice, and the gap's further change is the undoped host's under this strain, in r²SCAN.", "known_error": "Against measured lattices, for 17 dopants in Si, Ge, diamond, GaAs, GaSb and two oxides, the median error in the strain over the dopants' density was 0.25 Å³, or 9%, with every sign right, which passed our check. In those oxides, Nb's in SrTiO₃ was 1% too large, and Sn's in In₂O₃ 37% too small. It has no layered host.", "mean_linear_strain_percent": 0.252, "linear_strain_over_the_dopants'_density_ang3": 3.26, "gap's_further_change_eV": 0.013}, "bands": {"method": "Each method is a self-consistent run in VASP 6.6.1 (our patched build) on the structure above, with a Gaussian smearing of 0.08 eV and no spin–orbit coupling. Our own script unfolds its orbitals by projecting them on the host's Bloch states. A doped cell's band edge is where most of the weight of the host's edge state has gone, so the dopant's own states may lie in the gap beyond it. Where the dopant splits degenerate states, an edge or valley is the mean of those that fold onto one k-point of the cell. Changes are from the same cell with no dopant, and an edge's own shift is against the mean potential at the cores of the host's atoms beyond the dopant's neighbours. A share on an atom is that of the weight within all the atoms' spheres. Carriers count as free where over half of their orbital (or 35%, if that gives a whole number of them) lies on the host's few states nearest the edge, or nearly all on its nearest dozen, and the edge itself holds some. Two filled orbitals that share one such state evenly count as one. The plane waves reach 330 eV, with the PAW files Cd_GW and Si_GW. Levels are from the doped cell's valence edge, and their ranges are over the k-points that were run. The dopant's own are the states with over a quarter of their weight on it, within the energies that were looked at. For these levels, an edge that isn't well defined is taken as the undoped cell's, aligned by the potential at the cores, or, in a cell with no free carriers or partly filled band, as its lowest empty level, if that is higher.", "known_error": "Which of a dopant's carriers are bound, and its own levels, weren't checked against measurements, and one dopant in a cell can't be a mixture of charge states. Mo on 6.25% of In₂O₃'s In sites has no free electrons here in HSE06, though measured Mo-doped films have 2 to 5×10²⁰ cm⁻³. In our tests on F in ZnO and Al in Si, a cutoff of 620 eV with finer grids moved the meta-GGAs' change of gap, Fermi level and mass by at most 1%. For Al in 54 atoms of Si, a finer k-mesh moved HSE06's by 3%, 1% and under 1%. The array's shape matters. For 147 dopants in two shapes of cell, scaled to one concentration, r²SCAN's change of gap differed by a median of 0.012 eV (28% of it), and for one in ten by over 0.04 eV, or more than its own size.", "HSE06, a screened hybrid": {"k_mesh": "2×2×2, shifted off Γ", "spin": "It was started with a moment, and the array's moments are all parallel. An edge's level is the two spins' mean.", "outcome": "The dopant mixes so strongly with the host's valence band that its holes are neither clearly free nor clearly bound, so they are given no number, Fermi level or mass.", "moment_bohr_magnetons": {"cell": 2.0, "in_the_dopant's_sphere": 0.19, "in_its_neighbours'": 0.38}, "undoped_gap_eV": 1.142, "conduction_edge": {"shift_eV": 0.07, "weight_kept_percent": 97, "on_the_dopant_percent": 1.5, "minority_spin_over_majority_eV": 0.016}, "valence_edge": {"note": "It isn't well defined, since the dopant spreads its weight over levels that lie well apart.", "split_in_the_minority_spin_between": [{"shift_eV": -0.35, "weight_percent": 53}, {"shift_eV": 0.74, "weight_percent": 44}]}, "gap_between_the_cell's_filled_and_empty_bands_at_the_k_points_run_eV": -0.388, "impurity_bands_in_the_gap": [{"spin": "majority", "range_at_its_few_k_points_eV": [-0.21, 0.27], "on_the_dopant_percent": 13, "on_its_neighbours_percent": 24}, {"spin": "minority", "range_at_its_few_k_points_eV": [0.35, 0.74], "on_the_dopant_percent": 18, "on_its_neighbours_percent": 31}], "energies_looked_at_eV": [-0.9, 3.8], "notes": ["The cell's own gap is negative, as its filled and empty bands overlap.", "Its k-mesh is too coarse to give a wide band's mean level or filling, and may part one such band into several entries."]}, "r²SCAN, a meta-GGA": {"k_mesh": "6×6×6, shifted off Γ", "spin": "It was started with a moment, and the array's moments are all parallel. An edge's level is the two spins' mean.", "outcome": "The dopant mixes so strongly with the host's valence band that its holes are neither clearly free nor clearly bound, so they are given no number, Fermi level or mass.", "moment_bohr_magnetons": {"cell": 1.39, "in_the_dopant's_sphere": 0.12, "in_its_neighbours'": 0.25}, "undoped_gap_eV": 0.779, "conduction_edge": {"shift_eV": 0.076, "weight_kept_percent": 97, "on_the_dopant_percent": 1.4, "minority_spin_over_majority_eV": 0.014}, "valence_edge": {"note": "It isn't well defined, since the dopant spreads its weight over levels that lie well apart.", "split_in_the_minority_spin_between": [{"shift_eV": -0.391, "weight_percent": 44}, {"shift_eV": 0.512, "weight_percent": 53}]}, "impurity_bands_in_the_gap": [{"spin": "majority", "mean_eV": 0.11, "range_eV": [-0.07, 0.32], "filled_percent": 76, "on_the_dopant_percent": 14, "on_its_neighbours_percent": 24, "can_hold_electrons": 1}, {"spin": "minority", "mean_eV": 0.28, "range_eV": [0.11, 0.51], "filled_percent": 18, "on_the_dopant_percent": 18, "on_its_neighbours_percent": 29}], "energies_looked_at_eV": [-1.0, 3.3]}, "TASK, a meta-GGA made for band gaps": {"k_mesh": "6×6×6, shifted off Γ", "spin": "It was started with a moment, and the array's moments are all parallel. An edge's level is the two spins' mean.", "outcome": "The dopant mixes so strongly with the host's valence band that its holes are neither clearly free nor clearly bound, so they are given no number, Fermi level or mass.", "moment_bohr_magnetons": {"cell": 1.38, "in_the_dopant's_sphere": 0.14, "in_its_neighbours'": 0.27}, "undoped_gap_eV": 1.024, "conduction_edge": {"shift_eV": 0.079, "weight_kept_percent": 96, "on_the_dopant_percent": 1.4, "minority_spin_over_majority_eV": 0.018}, "valence_edge": {"note": "It isn't well defined, since the dopant spreads its weight over levels that lie well apart.", "split_in_the_minority_spin_between": [{"shift_eV": -0.449, "weight_percent": 42}, {"shift_eV": 0.538, "weight_percent": 56}]}, "impurity_bands_in_the_gap": [{"spin": "majority", "mean_eV": 0.1, "range_eV": [-0.09, 0.34], "filled_percent": 75, "on_the_dopant_percent": 15, "on_its_neighbours_percent": 24, "can_hold_electrons": 1}, {"spin": "minority", "mean_eV": 0.28, "range_eV": [0.1, 0.54], "filled_percent": 18, "on_the_dopant_percent": 18, "on_its_neighbours_percent": 29}], "energies_looked_at_eV": [-0.9, 3.6]}, "LAK, a meta-GGA made for gaps and bonding": {"k_mesh": "6×6×6, shifted off Γ", "spin": "It was started with a moment, and the array's moments are all parallel. An edge's level is the two spins' mean.", "outcome": "The dopant mixes so strongly with the host's valence band that its holes are neither clearly free nor clearly bound, so they are given no number, Fermi level or mass.", "moment_bohr_magnetons": {"cell": 1.86, "in_the_dopant's_sphere": 0.19, "in_its_neighbours'": 0.36}, "undoped_gap_eV": 1.137, "conduction_edge": {"shift_eV": 0.071, "weight_kept_percent": 97, "on_the_dopant_percent": 1.4, "minority_spin_over_majority_eV": 0.017}, "valence_edge": {"note": "It isn't well defined, since the dopant spreads its weight over levels that lie well apart.", "split_in_the_minority_spin_between": [{"shift_eV": -0.349, "weight_percent": 52}, {"shift_eV": 0.618, "weight_percent": 46}]}, "impurity_bands_in_the_gap": [{"spin": "majority", "mean_eV": 0.11, "range_eV": [-0.06, 0.31], "filled_percent": 95, "on_the_dopant_percent": 15, "on_its_neighbours_percent": 25, "can_hold_electrons": 1}, {"spin": "minority", "mean_eV": 0.41, "range_eV": [0.26, 0.62], "filled_percent": 7, "on_the_dopant_percent": 20, "on_its_neighbours_percent": 32}], "energies_looked_at_eV": [-0.9, 3.6]}}, "run_times": ["PBEsol relaxation of a doped cell in VASP, 6 runs (64 atoms): 185 to 262 s each on 8 vCPUs (AMD EPYC).", "r²SCAN relaxation of a doped cell in VASP (64 atoms): 485 s on 16 vCPUs (Intel Xeon).", "r²SCAN relaxation of a doped cell in VASP (64 atoms): 1,397 s on 32 vCPUs (Intel Xeon).", "r²SCAN stress of the doped cell in VASP (64 atoms): 1,529 s on 16 vCPUs (AMD EPYC).", "r²SCAN stress of the undoped cell in VASP (64 atoms): 514 s on 16 vCPUs (AMD EPYC).", "r²SCAN bands of the doped cell in VASP (64 atoms): 1,012 s on 32 vCPUs (AMD EPYC).", "r²SCAN bands of the undoped cell in VASP (64 atoms): 551 s on 16 vCPUs (AMD EPYC).", "TASK bands of the doped cell in VASP (64 atoms): 957 s on 32 vCPUs (Intel Xeon).", "TASK bands of the undoped cell in VASP (64 atoms): 354 s on 16 vCPUs (Intel Xeon).", "TASK bands of the undoped cell with carriers in a uniform background in VASP (64 atoms): 409 s on 16 vCPUs (Intel Xeon).", "LAK bands of the doped cell in VASP (64 atoms): 1,171 s on 32 vCPUs (AMD EPYC).", "LAK bands of the undoped cell in VASP (64 atoms): 577 s on 32 vCPUs (AMD EPYC).", "HSE06 bands of the doped cell in VASP (64 atoms): 4,676 s on 32 vCPUs (AMD EPYC).", "HSE06 bands of the undoped cell in VASP (64 atoms): 1,573 s on 32 vCPUs (AMD EPYC)."]}